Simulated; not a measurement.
{"formula": "Bi2Mg4O9", "space_group": "P-3c1", "property": "dielectric response", "method": {"name": "r²SCAN perturbation theory, at 0 K", "program": "dft", "known_error": "In our tests of r²SCAN on salts of Pb or Bi, without spin–orbit coupling, the static permittivity was typically 17% from the measured one and up to 68% (12 crystals), and no electronic permittivity under 10 was compared with a measurement."}, "notes": ["The indices and the reflectance, at normal incidence, hold well below the gap and above the vibrations, and the polarisability is by Clausius and Mossotti's relation. A single permittivity is a mean over directions, and the single index and the reflectance follow from the mean electronic permittivity. The principal indices are listed lowest first, and the birefringence is their spread.", "Tensors have x along a and y in the plane of a and b, and a Born tensor is that of the atom at its site's listed position, with a row for each direction of the field. An element's sites are numbered in the structure's order.", "The listed frequencies are harmonic, at Γ and transverse, with each degenerate set given once. Stability away from Γ wasn't calculated.", "The remaining notes are on the crystal's structure and ground state.", "The gap in r²SCAN is typically 20 to 30% too narrow, by our tests."], "caution": "Some of these results are doubtful; see the notes after them.", "values": {"static_permittivity": 11.1, "electronic_permittivity": 4.35, "ionic_permittivity": 6.77, "refractive_index": 2.09, "principal_refractive_indices": [2.057, 2.1, 2.1], "birefringence": 0.042, "reflectance_below_the_gap": 0.124, "electronic_polarisability_Å3_per_formula_unit": 21.7, "static_permittivity_tensor": [[9.81, 0, 0], [0, 9.81, 0], [0, 0, 13.7]], "electronic_permittivity_tensor": [[4.41, 0, 0], [0, 4.41, 0], [0, 0, 4.23]], "born_charges_e": [{"site": "Bi", "mean": 4.22, "tensor": [[4.03, 0.09, 0], [-0.09, 4.03, 0], [0, 0, 4.6]]}, {"site": "Mg1", "mean": 2.44, "tensor": [[2.28, 0.04, 0], [-0.04, 2.28, 0], [0, 0, 2.77]]}, {"site": "Mg2", "mean": 2.06, "tensor": [[2.31, -0.02, 0], [0.02, 2.31, 0], [0, 0, 1.56]]}, {"site": "O1", "mean": -1.83, "tensor": [[-2.05, 0, 0], [0, -1.45, 0.08], [0, 0.23, -1.97]]}, {"site": "O2", "mean": -1.99, "tensor": [[-1.83, 0.13, 0.22], [0.11, -2.17, -0.3], [0.31, -0.29, -1.99]]}], "infrared_active_frequencies_cm-1": [73, 162, 228, 234, 287, 305, 319, 324, 339, 343, 356, 377, 416, 417, 447, 450, 513, 539, 568, 574, 605], "permittivity_that_each_adds": [0.03, 0.6, 0.05, 0.06, 1.63, 0.0, 0.34, 0.23, 0.22, 0.0, 0.69, 0.37, 0.03, 0.98, 0.91, 0.16, 0.0, 0.16, 0.11, 0.17, 0.03], "other_optical_frequencies_cm-1": [76, 104, 110, 172, 184, 186, 221, 242, 258, 276, 282, 295, 315, 318, 335, 344, 356, 357, 362, 389, 390, 396, 403, 415, 446, 464, 469, 489, 517, 565, 566, 587, 612, 616, 637, 642, 646], "highest_polar_longitudinal_frequency_cm-1": 651}, "structure": {"cell": {"a": 5.287, "c": 14.23}, "sites": [["Bi", "4c", 0, 0, 0.1406], ["Mg", "4d", "1/3", "2/3", 0.0166], ["Mg", "4d", "1/3", "2/3", 0.3124], ["O", "6f", 0.2966, 0, 0.25], ["O", "12g", 0.0298, 0.3704, 0.9163]], "relaxed_in": "r²SCAN", "starting_structure": "a calculated one from the Alexandria database"}, "ground_state": {"method": "r²SCAN", "program": "dft", "energy_above_hull_meV_per_atom": 0, "magnetic_order": "none"}, "notes_on_the_results": {"notes": ["The k-mesh may be coarse for the vibrations. It wasn't refined further, since a small error in their forces would change the static permittivity by under 4%.", "Of the 6.77 that the ions add to the mean permittivity, 1.63 comes from the vibration at 287 cm⁻¹ (kinetic energy 63% O and 37% Mg), 0.98 from that at 417 cm⁻¹ (75% O and 24% Mg) and 0.91 from that at 447 cm⁻¹ (85% O and 13% Mg). The lowest vibration that adds 0.1 or more is at 162 cm⁻¹ (39% Mg, 31% Bi and 30% O), and adds 0.60. The polar vibrations' mean frequency, weighted by what each adds and taken over inverse squares, is 304 cm⁻¹. That leaves out those under 162 cm⁻¹, which together add only 0.03.", "The lowest optical vibration's kinetic energy is 71% Bi, 17% O and 12% Mg, and the highest one's 82% O and 15% Mg.", "The structure's symmetry forbids piezoelectricity."]}, "run_times": {"this_property": ["r²SCAN DFPT Γ-point phonons, permittivity and Born charges with their ground state (30 atoms, 50 k-points, further k-points of its own for the field's response): 2.0 min on 16 vCPUs (AMD EPYC)."]}}